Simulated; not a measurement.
{"formula": "Rb2KAg3Bi2", "space_group": "R-3m", "property": "band gap", "method": {"name": "HSE06, without phonons or spin–orbit coupling, but for the values that name the coupling", "program": "dft", "known_error": "In our tests on 56 compounds of Tl, Pb or Bi, HSE06 without spin–orbit coupling missed the measured gap by 0.5 eV on average, and was usually too wide."}, "notes": ["HSE06's band edges were sought on its k-mesh, at points where the ground state's bands lie at or near their edges, and where its own levels pointed to a narrower gap. So a place that symmetry doesn't fix is usually taken from those bands, and is only rough.", "The change that spin–orbit coupling makes to the gap is from HSE06 made self-consistent with it.", "In our tests on 16 gaps under 4 eV, HSE06 with the coupling was 0.2 eV narrower than measured on average, and it can be 1 eV narrower in an ionic crystal.", "Coordinates of k are in the reciprocal axes of the conventional cell."], "structure": {"cell": {"a": 6.319, "c": 23.05}, "sites": [["Rb", "6c", 0, 0, 0.4162], ["K", "3a", 0, 0, 0], ["Ag", "9d", 0.5, 0, 0.5], ["Bi", "6c", 0, 0, 0.2587]], "relaxed_in": "r²SCAN+rVV10", "starting_structure": "a calculated one from the Open Quantum Materials Database"}, "values": {"band_gap_eV": 1.54, "gap_type": "indirect", "valence_top_at": "near k = (0.19, 0.38, 1.07)", "conduction_bottom_at": "zone-boundary point k = (0, 0, 1.5)", "least_direct_gap_eV": 1.79, "least_direct_gap_at": "zone-boundary point k = (0, 0, 1.5)", "band_gap_with_spin_orbit_eV": 1.25, "least_direct_gap_with_spin_orbit_eV": 1.45}, "ground_state": {"method": "r²SCAN+rVV10", "program": "dft", "energy_above_hull_meV_per_atom": 29, "band_gap_eV": 1.3, "band_gap_with_spin_orbit_eV": 1.06, "magnetic_order": "none"}, "run_times": {"this_property": ["HSE06 single point with band energies, 2 runs (8 atoms): 15 s (16 k-points, bands at 2 k-points) and 58 s (108 k-points, bands at 4 k-points) on 16 vCPUs (Intel Xeon).", "HSE06+SOC single point with band energies (8 atoms, 16 k-points, bands at 2 k-points): 1.8 min on 16 vCPUs (Intel Xeon).", "Together these used 49 vCPU-minutes."]}}